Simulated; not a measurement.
{"formula": "La2Pt3Si5", "space_group": "Ibam", "property": "optical response and colour of a metal", "method": {"name": "r²SCAN", "program": "dft", "known_error": "In our tests on 21 metals, its reflectance near 633 nm missed the measured one by 4 percentage points in the median, but by 19 to 28 in copper, TiN and AuAl₂, and in an earlier test by 38 in VN."}, "notes": ["The spectrum is that of independent particles, without local fields or spin–orbit coupling. The free electrons' damping isn't calculated, but taken as 0.1 eV. The transitions between bands are smeared by 0.1 eV, and their lifetimes, which would smooth peaks and dips, are left out.", "A reflectance is a flat surface's at normal incidence, and the colour is that of its mirror reflection in daylight. They and ε are means over polarisations. The film is free-standing and has that mean ε, and the sunlight is AM1.5G. The sphere is far smaller than the wavelength, and a value for a range is a mean over photon energy.", "r²SCAN misplaces the f levels of La, so the transitions from or to them are unreliable.", "The lowest plasmon is taken as the first energy at which ε₁ rises through zero with an ε₂ under 2, or under 5 if that zero is sharp. The strongest peak of energy loss can lie far higher. Over 8 eV ε₁ often grazes zero, so the plasmon can be many eV wide, and another zero could have counted. Its energy hasn't been tested against measurement."], "structure": {"cell": {"a": 10.038, "b": 11.755, "c": 6.13}, "sites": [["La", "8j", 0.2343, 0.3715, 0], ["Pt", "4a", 0, 0, 0.25], ["Pt", "8j", 0.1106, 0.6349, 0], ["Si", "4b", 0.5, 0, 0.25], ["Si", "8g", 0, 0.2315, 0.25], ["Si", "8j", 0.1451, 0.1144, 0]], "relaxed_in": "r²SCAN", "starting_structure": "a calculated one from the Alexandria database"}, "values": {"unscreened_plasma_energy_of_free_electrons_eV": 3.0, "least_unscreened_plasma_energy_over_polarisations_eV": 2.01, "polarisation_of_plasmon_and_onset": "along c", "lowest_plasmon_eV": 16.03, "interband_onset_eV": null, "reflectance_percent": {"450 nm": 46, "550 nm": 47, "633 nm": 47, "650 nm": 47}, "permittivity_at_633_nm": {"ε1": 5.1, "ε2": 17}, "interband_ε2": {"0.5 eV": 62, "0.75 eV": 38, "1 eV": 33, "1.25 eV": 25, "1.5 eV": 20, "2 eV": 17, "3 eV": 16, "5 eV": 9.3}, "colour_CIELAB": {"L*": 74, "a*": 0, "b*": 0, "C*": 0}, "sunlight_absorbed_by_an_opaque_piece_percent": 47, "daylight_through_a_10_nm_film_percent": 26, "width_of_hyperbolic_range_eV": 0.0, "absorption_of_a_small_sphere_in_water_um2_per_um3": {"400 to 700 nm": 13, "700 to 1350 nm": 6.1}, "mean_interband_ε2_from_800_to_2500_nm": 33}, "ground_state": {"method": "r²SCAN", "program": "dft", "energy_above_hull_meV_per_atom": 0, "magnetic_order": "none"}, "notes_on_the_results": {"notes": ["The free electrons' plasma energy is 3.00 eV (2.0 along a, 3.3 along b and 3.5 along c). The plasmon is given for light polarised along c, where the crystal conducts best. That polarisation's ε₁ first rises through zero at 1.49 eV, but with an ε₂ of 20 that is too damped to count as a plasmon. The lowest zero that is sharp, or has little loss, is the plasmon at 16.03 eV.", "For light polarised along c, the ε₂ of the transitions between bands is already over 1 at 0.3 eV, the lowest energy that is looked at, so no onset is given. A clear window, in which it stays under 1 just above the plasmon, is looked for only where the plasmon lies under 5 eV.", "At 633 nm, depending on the polarisation, it reflects 45% along a, 49% along b and 46% along c, a contrast of 4 points.", "The absorption of a small sphere of it in water has no strong, clear peak between 0.5 and 5 eV, but rises to 52 μm² per μm³ by 5 eV. The sphere's plasmon needs ε₁ near −3.5 and a small ε₂.", "From 0.3 eV, the lowest energy that is looked at, to 1.49 eV, ε₁ is negative for one polarisation and positive for another, and that is the widest of several such stretches. But to count as hyperbolic it has to be larger in size than ε₂ in both, and no such range is 0.05 eV wide. Within that stretch it comes nearest at 0.44 eV, where ε is 24 + 52i along a, −23 + 77i along b and −53 + 109i along c."]}, "run_times": {"this_property": ["r²SCAN single point with independent-particle optics (20 atoms, 192 k-points, 281 bands, k·p interpolation between the k-points): 1.8 min on 16 vCPUs (AMD EPYC)."]}}